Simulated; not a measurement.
{"formula": "Hf2MnCo5B2", "space_group": "P4/mbm", "property": "magnetic ground state among collinear orders", "method": {"name": "r²SCAN", "program": "dft", "known_error": "On metals of V to Ni other than oxides and halides in our tests, it told rightly whether a magnet has a net moment or is an antiferromagnet in 82 of 96, made strong magnets' net moments 14% too large on average, and gave moments to 13 of 22 that have no magnetic order. Its competing phases and elements may have used any of our builds. Put on one zero, their energies agreed within 0.13 meV per atom in nine of ten, but about one magnetic run in fifty ended in another state."}, "notes": ["The moments are spins alone, and a site's is that within a sphere whose radius is about 0.4 of its atom's shortest bond.", "A label such as Co1 counts that element's sites, in the structure's order.", "The values with spin–orbit coupling rest on a further run, with no atom moved and the spins started along c. All the others leave it out.", "The polarisation is averaged over about 0.1 eV.", "Moments that are too large can reverse the polarisation's sign, as they do in iron.", "In our tests r²SCAN made most magnetic metals' net moments too large, a few by over half. A weak moment can be several times too large, and even a large one may not be real."], "caution": "Some of these results are doubtful; see the notes after them.", "structure": {"cell": {"a": 8.672, "c": 3.018}, "sites": [["Hf", "4g", 0.1772, 0.6772, 0], ["Mn", "2a", 0, 0, 0], ["Co", "2c", 0, 0.5, 0.5], ["Co", "8j", 0.0674, 0.2223, 0.5], ["B", "4g", 0.3815, 0.8815, 0]], "relaxed_in": "r²SCAN", "starting_structure": "a calculated one from the Open Quantum Materials Database"}, "values": {"magnetic_order": "ferromagnetic", "kind_of_order_is_decided_in_this_method": false, "net_moment_μB_per_formula_unit": 5.49, "magnetisation_T": 0.56, "site_moments_μB": {"Hf": -0.14, "Mn": 3.5, "Co1": -0.18, "Co2": 0.81, "B": -0.03}, "spin_polarisation_at_fermi_level_percent": 56, "with_spin_orbit": {"sizes_of_spin_moments_μB": {"Mn": 3.5, "Co": {"from": 0.07, "to": 0.81}}, "net_spin_moment_μB_per_formula_unit": 5.63}, "without_it_on_the_same_k_points": {"sizes_of_spin_moments_μB": {"Mn": 3.5, "Co": {"from": 0.07, "to": 0.81}}, "net_spin_moment_μB_per_formula_unit": 5.62}, "list_of_orders": [{"order": "parallel spins", "energy_meV_per_magnetic_atom": 0}, {"order": "spins opposed in none of the Mn–Mn pairs at 3.02 Å and half at 6.13 Å", "energy_meV_per_magnetic_atom": 4.6}, {"order": "spins opposed in none of the Mn–Mn pairs at 3.02 Å and all at 6.13 Å", "energy_meV_per_magnetic_atom": 11.5}, {"order": "spins opposed in all of the Mn–Mn pairs at 3.02 Å and half at 6.13 Å", "energy_meV_per_magnetic_atom": 120}]}, "ground_state": {"method": "r²SCAN", "program": "dft", "energy_above_hull_meV_per_atom": 0}, "notes_on_the_results": {"notes": ["By their coarse meshes of k-points, the list's energies can be several meV off.", "The magnetic order is undecided, since the lowest states are too close to rank with confidence. One of them has opposed spins and no net moment, and the values are for another.", "This is the lowest state found from 18 collinear starts. The list's distances and energies, per magnetic atom, are from rougher runs with fewer k-points, on the structure relaxed from parallel spins. With the two compared states relaxed and with the full k-points, the best other state lies 3.4 meV per magnetic atom higher. The list leaves out further states, from +130 up. The atoms that count as magnetic here are all of the Mn and 4/5 of the Co."]}}